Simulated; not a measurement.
{"formula": "YTa3Se6", "space_group": "P6_322", "property": "refractive index and optical absorption", "method": {"name": "r²SCAN by independent particles, moved to HSE06's gap, without excitons, local fields, phonons or spin–orbit coupling", "program": "dft", "known_error": "In our tests on 54 crystals with direct gaps over 1.2 eV, it missed the refractive index measured below the gap by 3% on average, while Abbe numbers were about a quarter too high, and absorption near the edge was often only half the measured."}, "notes": ["Coordinates of k are in the reciprocal axes of the conventional cell.", "The remaining notes are on the crystal's structure and ground state.", "With spin–orbit coupling a gap in r²SCAN is usually too narrow, so it needn't be nearer the real one than the gap without."], "caution": "Some of these results are doubtful; see the notes after them.", "values": {"refractive_index_at_long_wavelengths": 3.46, "electronic_permittivity": 12.0, "refractive_index_at_589_nm": 4.31, "refractive_index_at_589_nm_by_polarisation": {"across c": 4.72, "along c": 3.42}, "birefringence_at_long_wavelengths": 0.402, "birefringence_at_589_nm": 1.296, "abbe_number": null, "onset_of_direct_absorption_at_1_per_μm_eV": 1.36, "onset_above_band_gap_eV": 0.55, "onset_of_direct_absorption_at_10_per_μm_eV": 1.83, "direct_absorption_at_589_nm_per_μm": 35, "efficiency_of_an_ideal_solar_cell_0.5_μm_thick_by_direct_absorption_percent": 15.5}, "structure": {"cell": {"a": 6.035, "c": 14.357}, "sites": [["Y", "2c", "1/3", "2/3", 0.25], ["Ta", "2a", 0, 0, 0], ["Ta", "4f", "1/3", "2/3", 0.0014], ["Se", "12i", 0.0076, 0.334, 0.8843]], "relaxed_in": "r²SCAN", "starting_structure": "a guess, made by putting other elements into another crystal's structure, and relaxing or resizing it with learned potentials"}, "ground_state": {"method": "r²SCAN", "program": "dft", "energy_above_hull_meV_per_atom": 0, "magnetic_order": "none"}, "notes_on_the_results": {"notes": ["Every transition is moved up by 0.34 eV, which makes the least direct gap 1.25 eV, as in HSE06. The band gap in HSE06 is 0.80 eV, and without phonons nothing is absorbed between the two.", "The transition across r²SCAN's least direct gap, at a point near k = (0, 0, 0.38), is weak: its Kane energy 2|p|²/m is 0.47 eV, as a mean over polarisations (0.00 across c and 1.4 along c). The first transition at that point whose mean Kane energy is 1 eV or more lies 0.50 eV higher.", "Some polarisation reaches 1 per μm at 1.26 eV, and at 1.67 eV all of them do, a spread of 0.41 eV. By axis, it is first reached at 1.67 eV across c and 1.26 eV along c.", "Up to 8 eV, the mean ε₂, smoothed by 0.1 eV, has peaks of 14 at 2.2 eV and 10 at 5.9 eV.", "Light of 589 nm lies above the direct gap, so the index there is the real part of a complex one, which we haven't tested and which can change fast with the wavelength. The mean index doesn't rise from 656 nm to 486, where it is 4.74 and 3.46, so it has no Abbe number.", "Sunlight (AM1.5G) offers 54.2 mA/cm² above the band gap of 0.80 eV, of which a film 500 nm thick on a mirror, with no reflection at its front, absorbs 33.1 by direct transitions. With only the radiative loss of a perfect absorber with that gap, a film's efficiency would be 15.5%. With so indirect a gap a real film also absorbs with a phonon's help, as silicon does, and could be far more efficient.", "Spin–orbit coupling, which is left out, narrows the least direct gap by 0.30 eV, and may move the onsets by as much. A solar cell's efficiency could be far from this one.", "The onsets share the error of HSE06's gap. In our tests on 27 semiconductors to which it gave under 1 eV, HSE06 missed the measured gap by 0.2 eV on average.", "The remaining notes are on the crystal's structure and ground state.", "The ground state's band edges weren't searched for again with spin–orbit coupling, so its gap with that may be too wide.", "At its size, the gap in r²SCAN is typically 20 to 40% too narrow, by our tests, and can be under half the real one."]}, "run_times": {"this_property": ["HSE06 single point with band energies (20 atoms, 50 k-points, bands at 5 k-points): 2.0 min on 32 vCPUs (Intel Xeon).", "HSE06 single point (20 atoms, 50 k-points): 50 s on 16 vCPUs (Intel Xeon).", "r²SCAN single point with independent-particle optics (20 atoms, 108 k-points, 271 bands, k·p interpolation between the k-points): 5.4 min on 4 vCPUs (Intel Xeon).", "r²SCAN single point with independent-particle optics (20 atoms, 108 k-points, 1 k-point for the optics, 69 empty bands): 1.8 min on 4 vCPUs (Intel Xeon).", "Together these used 1.8 vCPU-hours."]}}